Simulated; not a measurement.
{"formula": "ScFeCoB2", "space_group": "I-4m2", "property": "Bader charges", "method": {"name": "r²SCAN, with Bader's analysis of the density", "program": "our DFT code", "known_error": "In our tests on over 100 crystals, our DFT code's and VASP's mean charges of an element differed by 0.01 e in the median, and by about 0.3 e at most, in perchlorates, where our DFT code's match a calculation with all the electrons."}, "notes": ["A Bader charge is not an oxidation state: in a salt it's usually smaller, and in an alloy it also counts how the atoms share the space.", "Our own script averages the atoms' charges, and gives any maximum of the density on a bond between two like atoms of a non-metal or metalloid to those atoms.", "Electrons between the atoms, as in an electride, count as an atom's unless the density has a maximum there.", "The remaining notes are on the crystal's structure and ground state.", "r²SCAN puts the magnetic metals Cr, Fe and Co too low in energy beside many of their compounds, so one that has been made can seem unstable, most of all where that element is among its competing phases.", "r²SCAN can give a metal moments that are too large, or that the real one lacks, and can choose the wrong order."], "values": {"mean_charges_e": {"Sc": 1.65, "Fe": 0.21, "Co": -0.21, "B": -0.83}, "mean_basin_volumes_Å3": {"Sc": 9.3, "Fe": 10.6, "Co": 11.3, "B": 10.2}}, "structure": {"cell": {"a": 3.392, "c": 8.93}, "sites": [["Sc", "2a", 0, 0, 0], ["Fe", "2c", 0, 0.5, 0.25], ["Co", "2d", 0, 0.5, 0.75], ["B", "4e", 0, 0, 0.3956]], "relaxed_in": "r²SCAN", "starting_structure": "a calculated one from the Open Quantum Materials Database"}, "ground_state": {"method": "r²SCAN", "program": "our DFT code", "energy_above_hull_meV_per_atom": 138, "magnetic_order": "ferromagnetic"}, "run_times": {"this_property": ["Our DFT code, r²SCAN single point with Bader charges (5 atoms, 1,728 k-points, spin-polarised): 78 s on 4 vCPUs (Intel Xeon)."]}}